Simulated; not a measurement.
{"formula": "RbAlSiO4", "space_group": "Pna2_1", "property": "point defect", "of": {"defect": "Ba on Rb's site"}, "method": {"name": "HSE06 supercell at one k-point, with the atoms held where r²SCAN left them after a search in PBEsol, and corrected for its size", "program": "VASP 6.6.1, with our DFT code for the band gap and the permittivities, and pydefect 0.10.1 for the correction"}, "notes": ["Charges from +1 to −1 were calculated, in a supercell of 56 atoms whose images lie 10.2 Å apart. There, at one mean-value k-point, away from Γ, VASP relaxed ten defect structures with PBEsol, and then, with r²SCAN, the best at each charge that the defect held. A relaxation stops, often at its first step in the second functional, once it is predicted to gain under 4 meV more in the first or 8 meV in the second, and that gain is counted. One that runs out of steps may have up to 50 meV left. The size correction (after Kumagai and Oba) uses a static permittivity of 6.5 to 7.7 by axis.", "Only the nearest neighbours are listed, so longer bonds may be left out.", "The remaining notes are on the crystal's structure and ground state.", "The gap in r²SCAN is typically 20 to 30% too narrow, by our tests."], "caution": "Some of these results are doubtful; see the notes after them.", "structure": {"cell": {"a": 8.756, "b": 9.209, "c": 5.324}, "sites": [["Rb", "4a", 0.0011, 0.2065, 0], ["Al", "4a", 0.1875, 0.5832, 0.0196], ["Si", "4a", 0.1934, 0.416, 0.52], ["O", "4a", 0.0097, 0.415, 0.5184], ["O", "4a", 0.2423, 0.9595, 0.743], ["O", "4a", 0.2429, 0.0337, 0.2237], ["O", "4a", 0.2476, 0.7564, 0.1024]], "relaxed_in": "r²SCAN", "starting_structure": "a calculated one from the Materials Project"}, "values": {"host_band_gap_eV": 6.25, "stable_charges": [1, 0], "further_charges_may_be_stable": true, "transition_levels": [{"charges": "+1/0", "above_valence_band_eV": null, "below_conduction_band_eV": null}]}, "ground_state": {"method": "r²SCAN", "program": "our DFT code", "energy_above_hull_meV_per_atom": 0, "magnetic_order": "none"}, "notes_on_the_results": {"notes": ["VASP then ran HSE06 on two of the defect's structures and on the perfect cell, with the atoms held. Those are the states that were stable in r²SCAN or might become so, and the hybrid hasn't tested any other charge. The valence-band top is the perfect cell's highest level, moved by r²SCAN's step from its k-point to the true top, and the gap of 6.3 eV is HSE06's by our DFT code.", "As the Fermi level rises through the gap, the defect's charge goes from +1 to 0. (+1/0) isn't settled: at a charge of 0, the study in r²SCAN, with self-interaction taken out, traps its electron, and the hybrid binds it less than that study does, and by under 0.6 eV if at all, on a structure from that study. It isn't known whether the defect can turn negative.", "Counting from the valence-band top, the study from r²SCAN's energies, in the same gap, has (+1/0) at 5.62 eV. That study's energy at a charge of 0 isn't plain r²SCAN's, whose self-interaction tends to spread a carrier. The trapped electron's energy is taken from its orbital, as calculated in the same structure without that carrier. Not all of that study's levels are settled.", "At a charge of +1, it has 11 O at 2.89 to 3.44 Å, where Rb had 11 O at 2.90 to 3.50 Å.", "With self-interaction taken out, the study in r²SCAN traps an electron 0.63 eV from the conduction-band bottom, at a charge of 0. Methods can differ by half an eV or more on such a carrier, even on one structure.", "At a charge of −1 the extra electrons spread widely from each of the search's usual starting structures that settled in PBEsol, whose conduction band lies too low. So four distorted starting structures were relaxed again at a k-point where that band lies 0.95 eV higher. None gave a settled structure with those electrons localised in the gap. A DX centre isn't ruled out.", "These further numbers aren't settled. A state at a charge of 0 isn't counted, since a carrier is bound less than in r²SCAN with its self-interaction taken out. If it is counted, then by HSE06's own states, at +1 and 0, (+1/0) lies 0.11 eV below the conduction-band bottom. The energy of so spread an electron depends on the cell. At its one k-point, the perfect crystal's lowest empty level lies 0.58 eV above the conduction-band bottom, and the electron gains up to 0.15 eV by exchange with itself.", "No starting structure put a second electron into the first one's distortion, so a state with two may lie lower than any here, which would deepen its level or add one.", "HSE06 often makes so wide a gap too narrow, by a few tenths of an eV or, in the widest, by over 2 eV, so levels may lie further from one edge or both than is given, and one just inside the true gap may be missed."], "on_the_method": {"known_error": "Twenty donors' levels were 0.13 eV from measured ones on average, but the eight deeper than 0.1 eV were 0.3 off and the worst 1.2."}}, "run_times": {"this_property": ["Our DFT code, r²SCAN single point (28 atoms, 24 k-points): 16 s on 4 vCPUs (AMD EPYC).", "Our DFT code, HSE06 single point with band energies (28 atoms, 18 k-points, bands at 1 k-point): 2.0 min on 16 vCPUs (AMD EPYC).", "Our DFT code, r²SCAN single point with band energies (28 atoms, 54 k-points, bands at 4 k-points): 26 s on 4 vCPUs (AMD EPYC).", "Our DFT code, r²SCAN DFPT Γ-point phonons, permittivity and Born charges with their ground state (28 atoms, 24 k-points, further k-points of its own for the field's response): 70 s on 16 vCPUs (AMD EPYC).", "pydefect, finite-size charge corrections, 14 runs: 2 to 3 s each on 4 vCPUs, summing to 30 s.", "Its runs, timed or not, include those on the perfect crystal, and the semilocal search for the defect's structures."]}}